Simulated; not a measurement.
{"series": "Al in place of P at the dislocations of AlP", "what_changes": "the dislocation", "about": "These values are gathered from the members' own records, and the series may have further members that aren't given here. A pair of members is compared in the methods that have both. The methods disagree on it if two put it in opposite orders, each by more than any stated margin, and it's otherwise too close to tell if one is within that margin. Signs are counted likewise. A percentage is null where the mean size is within the margin. Agreement between methods doesn't show that they're right.", "quantities": [{"quantity": "the binding energy at the best place found, with the Fermi level at mid-gap unless a note says otherwise, in eV (positive for attraction)", "methods_and_checks": ["Plane-wave PAW DFT, on periodic arrays of dislocations 1 to 4 nm apart. r²SCAN relaxed the structures, and the other methods are single points. This kind of calculation missed its small check against measurements. In Si, r²SCAN binds neutral O 44% and neutral B 90% more strongly than measured, and neutral Au 53% more weakly, though measurements average over sites. A weaker check of sites, mostly against images of nitride alloys, passed with 9 of 10: in eight cases in GaN, AlN and diamond (four from one experiment) r²SCAN puts the solute on the observed side of the core, as its size alone would, and in GaN it picks the dislocation that gathers more Al, but not the one that gathers more Mg. Binding energies in other hosts, and the charge levels, are unchecked."], "members": [{"member": "30° Shockley partial (Al core)", "note": "Its Fermi level is 55% of the way up the gap. In HSE06 the clean cell would itself take up charge at that Fermi level, so the neutral line isn't the true reference there.", "r²SCAN": 1.55, "HSE06": 1.6, "dielectric-dependent r²SCAN hybrid": 1.56}, {"member": "30° Shockley partial (P core)", "note": "In r²SCAN the clean cell would itself take up charge at that Fermi level, so the neutral line isn't the true reference there. Its record lists other doubts.", "r²SCAN": 2.21, "HSE06": 2.21, "dielectric-dependent r²SCAN hybrid": 2.22}], "agreement": {"margin": 0.03, "all methods": {"on_each_member's_sign": {"agree": 2, "disagree": 0}, "on_each_pair's_order": {"agree": 1, "disagree": 0}}, "HSE06 against r²SCAN": {"on_each_member's_sign": {"agree": 2, "disagree": 0}, "on_each_pair's_order": {"agree": 1, "disagree": 0}, "mean_difference": 0.025, "mean_absolute_difference_as_percent_of_the_mean_size": 1.3, "mean_absolute_difference_in_changes_between_members_as_percent_of_their_mean_size": 7.6}, "dielectric-dependent r²SCAN hybrid against r²SCAN": {"on_each_member's_sign": {"agree": 2, "disagree": 0}, "on_each_pair's_order": {"agree": 1, "disagree": 0}, "mean_difference": 0.01, "mean_absolute_difference_as_percent_of_the_mean_size": 0.5, "mean_absolute_difference_in_changes_between_members_as_percent_of_their_mean_size": 0.0}}}]}